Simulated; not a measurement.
{"formula": "Sr3MgGa", "space_group": "Cmcm", "property": "plasma frequency and Fermi velocity", "method": {"name": "r²SCAN", "program": "The DFT code and BoltzTraP2 26.3.1", "known_error": "In our tests on 28 metals, its plasma frequencies missed the measured ones by 13% in the median and were mostly too high, most of all in the magnets Fe and FeSn, at 1.7 and 2.6 times the measured."}, "notes": ["BoltzTraP2 interpolated the bands from 4581 irreducible k-points. The sums over the Fermi surface are at 300 K, without spin–orbit coupling. The plasma frequency is Drude's, unscreened. All electrons are taken to have one mean free path λ, which isn't calculated. Correlations that make electrons heavier are left out."], "values": {"plasma_frequency_eV": 2.24, "rms_fermi_velocity_1e5_m_per_s": 3.15, "resistivity_times_mean_free_path_1e-16_ohm_m2": 35.1, "lowest_plasma_frequency_eV": 2.18, "highest_plasma_frequency_eV": 2.32, "resistivity_times_mean_free_path_along_best_axis_1e-16_ohm_m2": 34.4, "resistivity_times_mean_free_path_along_worst_axis_1e-16_ohm_m2": 36.0}, "structure": {"cell": {"a": 5.731, "b": 22.403, "c": 5.727}, "sites": [["Sr", "4c", 0, 0.0755, 0.25], ["Sr", "4c", 0, 0.2498, 0.25], ["Sr", "4c", 0, 0.4247, 0.25], ["Mg", "4c", 0, 0.6627, 0.25], ["Ga", "4c", 0, 0.839, 0.25]], "relaxed_in": "r²SCAN", "starting_structure": "a calculated one from the Alexandria database"}, "ground_state": {"method": "r²SCAN", "program": "dft", "energy_above_hull_meV_per_atom": 65, "magnetic_order": "none"}, "notes_on_the_results": {"notes": ["The plasma frequency is 2.32 eV along b, 2.20 along c and 2.18 along a, with a root mean square of 2.24. On their own k-mesh, these sums have 0.71 states per eV and atom at the Fermi level.", "The resistivity times λ is 34.4 × 10⁻¹⁶ Ω m² along b, 34.8 along c and 36.0 along a, with a harmonic mean of 35.1."]}, "run_times": {"this_property": ["r²SCAN single point with band energies, 12 runs (10 atoms, 128 k-points): from 8 s (bands at 48 k-points) to 65 s (bands at 2,290 k-points) on 16 vCPUs (AMD EPYC), summing to 6.4 min.", "BoltzTraP2, band interpolation and Boltzmann transport, 5 runs (10 atoms, 9 bands): from 3 s (48 irreducible k-points) to 19 s (1,734 irreducible k-points) on 4 vCPUs (AMD EPYC), summing to 35 s.", "BoltzTraP2, band interpolation and Boltzmann transport (10 atoms, 9 bands, 4,581 irreducible k-points): 71 s on 32 vCPUs (Intel Xeon).", "Together these used 2.4 vCPU-hours."]}}